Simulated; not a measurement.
{"formula": "Ac2MgCrO6", "space_group": "P2_1/c", "property": "band gap", "method": {"name": "HSE06, without phonons or spin–orbit coupling, but for the values that name the coupling", "program": "dft", "known_error": "In our tests on 44 magnetic insulators of 3d metals, HSE06 missed the measured gap, mostly an edge of absorption, by 0.7 eV on average, and was usually too wide."}, "notes": ["Whether the gap is direct is left open, since the calculated cell is nearly 2 copies of a smaller one, whose bands it folds together.", "That is with the moments along c, and is only an estimate, since a magnet's band edges may be other states in the two methods.", "The remaining notes are on the crystal's structure and ground state.", "The crystal's structure is within 0.1 Å of space group C2/m.", "r²SCAN+U can choose the wrong magnetic order, or give one to a crystal that really has none."], "values": {"band_gap_eV": 2.49, "gap_type": null, "least_direct_gap_eV": null, "band_gap_with_spin_orbit_eV": 2.49, "sizes_of_the_largest_moments_within_atomic_spheres_μB": {"Cr": 1.67}}, "structure": {"cell": {"a": 5.623, "b": 5.596, "c": 9.628, "beta": 125.75}, "sites": [["Mg", "2a", 0, 0, 0], ["Cr", "2d", 0.5, 0, 0.5], ["Ac", "4e", 0.2513, 0.0004, 0.7501], ["O", "4e", 0.222, 0.0012, 0.2598], ["O", "4e", 0.2795, 0.7393, 0.0187], ["O", "4e", 0.2758, 0.2536, 0.021]], "relaxed_in": "r²SCAN+U (U = 1 eV on Cr)", "starting_structure": "a calculated one from the Alexandria database"}, "ground_state": {"method": "r²SCAN+U", "program": "dft", "energy_above_hull_meV_per_atom": 0, "band_gap_eV": 0.84, "band_gap_with_spin_orbit_eV": 0.83, "magnetic_order": "ferromagnetic"}, "notes_on_the_results": {"notes": ["Spin–orbit coupling doesn't change the gap in r²SCAN+U on this structure, and so is taken not to change HSE06's."]}, "run_times": {"this_property": ["HSE06 single point with band energies (20 atoms, 36 k-points, bands at 10 k-points, spin-polarised): 2.4 min on 32 vCPUs (Intel Xeon)."]}}